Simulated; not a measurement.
{"formula": "ZrNiCu", "space_group": "Cmcm", "property": "vacancy", "of": {"defect": "Cu vacancy", "charge": 0}, "method": {"name": "r²SCAN supercell, relaxed in a fixed cell", "program": "dft", "known_error": "In 25 pure metals the vacancy's energy was 0.3 eV from the measured one on average and up to 1.1 eV off; no alloy or metallic compound was checked, and of magnetic compounds only two oxides, whose O vacancies were 0.3 and 0.9 eV too high."}, "notes": ["It is in a supercell of 48 atoms that repeats every 9.5 Å.", "In the compound the chemical potential of Cu is at most its element's, and wherever it is lower, the vacancy costs less by as much."], "structure": {"cell": {"a": 4.023, "b": 8.819, "c": 4.981}, "sites": [["Zr", "4c", 0, 0.2975, 0.25], ["Ni", "4c", 0, 0.5978, 0.25], ["Cu", "4a", 0, 0, 0]], "relaxed_in": "r²SCAN", "starting_structure": "a guess, made by putting other elements into another crystal's structure, and relaxing or resizing it with learned potentials"}, "values": {"formation_energy_with_its_atom_put_in_its_element_eV": 1.62, "the_same_with_no_atom_moved_eV": 1.64, "element_as": "fcc Cu (space group Fm-3m)", "change_of_net_moment_muB": 0.0}, "ground_state": {"method": "r²SCAN", "program": "dft", "energy_above_hull_meV_per_atom": 0, "magnetic_order": "none"}, "notes_on_the_results": {"notes": ["Relaxing moves the nearest atoms: 2 Cu by 0.04 Å inwards; 4 Ni by 0.01 Å inwards; 6 Zr by 0.01 Å inwards on average.", "A learned potential (PET-OMat) gave DFT its first guess, and found no other low minimum by pushing the atoms around this vacancy."]}, "run_times": {"this_property": ["The learned potential PET-OMat, relaxations of a supercell with a vacancy (47 atoms, 1 defect position): 29 s on 16 vCPUs (AMD EPYC).", "r²SCAN relaxation in a fixed cell, 2 runs (3×3×3 k-mesh, 4 steps): 26 s (47 atoms) and 40 s (48 atoms) on 16 vCPUs (Intel Xeon).", "r²SCAN single point, 5 runs: from 22 s (47 atoms, 3×3×3 k-mesh) to 3.8 min (47 atoms, 6×6×6 k-mesh) on 16 vCPUs, summing to 6.0 min.", "r²SCAN single point (6 atoms, 216 k-points): 24 s on 4 vCPUs (Intel Xeon).", "Together these used 2.1 vCPU-hours.", "Its runs, timed or not, include those on the perfect crystal, but not any shared ones behind its element's energy."]}}